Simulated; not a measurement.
{"formula": "C16H16O5", "space_group": "C2", "property": "electric field gradients and quadrupole couplings", "method": {"name": "r²SCAN+rVV10", "program": "dft", "known_error": "In our tests on 74 crystals, 83 quadrupole couplings of various elements lay typically 10% from the measured ones, and within 25% four times in five, though small ones can be far off."}, "notes": ["The gradients are for atoms at rest. Vzz is the tensor's principal value of largest size. A coupling is the size of eQVzz/h, for the isotope's tabulated quadrupole moment Q (Stone, IAEA, INDC(NDS)-0833, 2021). A site's number counts its element's sites in the structure's order.", "Our tests had no ²H. Where water or a CH₃, NH₃ or NH₄ group turns, a measured coupling is an average, and can be far smaller.", "The remaining notes are on the crystal's structure and ground state.", "In a crystal of molecules, the gap in r²SCAN+rVV10 was typically 35 to 45% narrower than by G₀W₀ in our tests."], "caution": "Some of these results are doubtful; see the notes after them.", "values": {"sites": {"C1": {"Vzz_1e21_V_per_m2": 3.04, "asymmetry": 0.2}, "C2": {"Vzz_1e21_V_per_m2": 4.76, "asymmetry": 0.18}, "C3": {"Vzz_1e21_V_per_m2": -0.66, "asymmetry": 0.33}, "C4": {"Vzz_1e21_V_per_m2": -3.95, "asymmetry": 0.92}, "C5": {"Vzz_1e21_V_per_m2": -0.54, "asymmetry": 0.33}, "C6": {"Vzz_1e21_V_per_m2": 2.76, "asymmetry": 0.57}, "C7": {"Vzz_1e21_V_per_m2": 0.66, "asymmetry": 0.77}, "C8": {"Vzz_1e21_V_per_m2": 3.83, "asymmetry": 0.32}, "C9": {"Vzz_1e21_V_per_m2": 2.24, "asymmetry": 0.94}, "C10": {"Vzz_1e21_V_per_m2": 2.16, "asymmetry": 0.83}, "C11": {"Vzz_1e21_V_per_m2": 2.66, "asymmetry": 0.53}, "C12": {"Vzz_1e21_V_per_m2": 1.25, "asymmetry": 0.17}, "C13": {"Vzz_1e21_V_per_m2": 2.74, "asymmetry": 0.46}, "C14": {"Vzz_1e21_V_per_m2": -3.55, "asymmetry": 0.8}, "C15": {"Vzz_1e21_V_per_m2": 1.37, "asymmetry": 0.2}, "C16": {"Vzz_1e21_V_per_m2": 4.74, "asymmetry": 0.24}, "H1": {"Vzz_1e21_V_per_m2": 2.57, "asymmetry": 0.05, "isotope": "2H", "quadrupole_coupling_size_MHz": 0.177, "highest_NQR_line_MHz": 0.135}, "H2": {"Vzz_1e21_V_per_m2": 3.4, "asymmetry": 0.17, "isotope": "2H", "quadrupole_coupling_size_MHz": 0.235, "highest_NQR_line_MHz": 0.186}, "H3": {"Vzz_1e21_V_per_m2": 2.49, "asymmetry": 0.05, "isotope": "2H", "quadrupole_coupling_size_MHz": 0.172, "highest_NQR_line_MHz": 0.131}, "H4": {"Vzz_1e21_V_per_m2": 2.65, "asymmetry": 0.03, "isotope": "2H", "quadrupole_coupling_size_MHz": 0.183, "highest_NQR_line_MHz": 0.139}, "H5": {"Vzz_1e21_V_per_m2": 2.75, "asymmetry": 0.06, "isotope": "2H", "quadrupole_coupling_size_MHz": 0.19, "highest_NQR_line_MHz": 0.146}, "H6": {"Vzz_1e21_V_per_m2": 2.81, "asymmetry": 0.08, "isotope": "2H", "quadrupole_coupling_size_MHz": 0.194, "highest_NQR_line_MHz": 0.149}, "H7": {"Vzz_1e21_V_per_m2": 2.76, "asymmetry": 0.03, "isotope": "2H", "quadrupole_coupling_size_MHz": 0.191, "highest_NQR_line_MHz": 0.145}, "H8": {"Vzz_1e21_V_per_m2": 2.87, "asymmetry": 0.07, "isotope": "2H", "quadrupole_coupling_size_MHz": 0.198, "highest_NQR_line_MHz": 0.152}, "H9": {"Vzz_1e21_V_per_m2": 2.76, "asymmetry": 0.05, "isotope": "2H", "quadrupole_coupling_size_MHz": 0.191, "highest_NQR_line_MHz": 0.145}, "H10": {"Vzz_1e21_V_per_m2": 2.82, "asymmetry": 0.04, "isotope": "2H", "quadrupole_coupling_size_MHz": 0.195, "highest_NQR_line_MHz": 0.148}, "H11": {"Vzz_1e21_V_per_m2": 2.83, "asymmetry": 0.03, "isotope": "2H", "quadrupole_coupling_size_MHz": 0.195, "highest_NQR_line_MHz": 0.148}, "H12": {"Vzz_1e21_V_per_m2": 2.72, "asymmetry": 0.04, "isotope": "2H", "quadrupole_coupling_size_MHz": 0.188, "highest_NQR_line_MHz": 0.143}, "H13": {"Vzz_1e21_V_per_m2": 2.64, "asymmetry": 0.06, "isotope": "2H", "quadrupole_coupling_size_MHz": 0.182, "highest_NQR_line_MHz": 0.139}, "H14": {"Vzz_1e21_V_per_m2": 2.77, "asymmetry": 0.03, "isotope": "2H", "quadrupole_coupling_size_MHz": 0.192, "highest_NQR_line_MHz": 0.145}, "H15": {"Vzz_1e21_V_per_m2": 2.75, "asymmetry": 0.07, "isotope": "2H", "quadrupole_coupling_size_MHz": 0.19, "highest_NQR_line_MHz": 0.146}, "H16": {"Vzz_1e21_V_per_m2": 2.78, "asymmetry": 0.03, "isotope": "2H", "quadrupole_coupling_size_MHz": 0.192, "highest_NQR_line_MHz": 0.146}, "O1": {"Vzz_1e21_V_per_m2": -13.3, "asymmetry": 0.12, "Vzz_axis": "at 89° to its shortest bond (to C)", "isotope": "17O", "quadrupole_coupling_size_MHz": 8.25, "highest_NQR_line_MHz": 2.47}, "O2": {"Vzz_1e21_V_per_m2": 14.5, "asymmetry": 0.55, "Vzz_axis": "at 37° to its shortest bond (to C)", "isotope": "17O", "quadrupole_coupling_size_MHz": 8.99, "highest_NQR_line_MHz": 2.56}, "O3": {"Vzz_1e21_V_per_m2": -16.7, "asymmetry": 0.94, "Vzz_axis": "at 89° to the line to its nearest atom, an H", "isotope": "17O", "quadrupole_coupling_size_MHz": 10.3, "highest_NQR_line_MHz": 2.76}, "O4": {"Vzz_1e21_V_per_m2": -15.0, "asymmetry": 0.05, "Vzz_axis": "at 88° to its shortest bond (to C)", "isotope": "17O", "quadrupole_coupling_size_MHz": 9.28, "highest_NQR_line_MHz": 2.78}, "O5": {"Vzz_1e21_V_per_m2": 15.9, "asymmetry": 0.55, "Vzz_axis": "at 34° to its shortest bond (to C)", "isotope": "17O", "quadrupole_coupling_size_MHz": 9.87, "highest_NQR_line_MHz": 2.81}}}, "structure": {"cell": {"a": 16.875, "b": 7.827, "c": 12.545, "beta": 131.51}, "sites": [["C", "4c", 0.004, 0, 0.3099], ["C", "4c", 0.0219, 0.5814, 0.8734], ["C", "4c", 0.0296, 0.7339, 0.2275], ["C", "4c", 0.0337, 0.4891, 0.3416], ["C", "4c", 0.0543, 0.8597, 0.8036], ["C", "4c", 0.0758, 0.921, 0.4562], ["C", "4c", 0.0963, 0.6504, 0.3737], ["C", "4c", 0.1099, 0.9192, 0.9523], ["C", "4c", 0.1137, 0.7629, 0.4842], ["C", "4c", 0.117, 0.081, 0.9947], ["C", "4c", 0.1218, 0.6208, 0.0208], ["C", "4c", 0.1357, 0.7761, 0.8008], ["C", "4c", 0.1564, 0.7827, 0.0582], ["C", "4c", 0.1562, 0.1159, 0.1372], ["C", "4c", 0.2042, 0.5895, 0.4269], ["C", "4c", 0.2451, 0.8435, 0.2054], ["H", "4c", 0.0328, 0.5194, 0.12], ["H", "4c", 0.0351, 0.2121, 0.6554], ["H", "4c", 0.0517, 0.0755, 0.2955], ["H", "4c", 0.0797, 0.8038, 0.216], ["H", "4c", 0.0936, 1.0003, 0.541], ["H", "4c", 0.086, 0.1893, 0.9235], ["H", "4c", 0.0967, 0.7243, 0.6955], ["H", "4c", 0.1647, 0.7117, 0.5912], ["H", "4c", 0.1586, 0.5184, 0.0987], ["H", "4c", 0.1799, 0.6749, 0.8795], ["H", "4c", 0.1912, 0.8736, 0.8235], ["H", "4c", 0.1957, 0.5053, 0.3504], ["H", "4c", 0.1876, 0.383, 0.7838], ["H", "4c", 0.2461, 0.5202, 0.5267], ["H", "4c", 0.2279, 0.2496, 0.7127], ["H", "4c", 0.2519, 0.7005, 0.4474], ["O", "4c", 0.0435, 0.3949, 0.4263], ["O", "4c", 0.0357, 0.4552, 0.7991], ["O", "4c", 0.0723, 0.1074, 0.7089], ["O", "4c", 0.1391, 0.2481, 0.1701], ["O", "4c", 0.2111, 0.9913, 0.2369]], "relaxed_in": "r²SCAN+rVV10", "starting_structure": "a measured one from the Crystallography Open Database"}, "ground_state": {"method": "r²SCAN+rVV10", "program": "dft", "energy_above_hull_meV_per_atom": 221, "magnetic_order": "none"}, "notes_on_the_results": {"notes": ["By Löwdin's projections, O3's p orbital along the axis of Vzz holds 1.92 electrons, and the two across it 1.50 each on average; O4's p orbital along the axis of Vzz holds 1.82 electrons, and the two across it 1.47 each on average; O5's p orbital along the axis of Vzz holds 1.26 electrons, and the two across it 1.71 each on average. These counts move charge from anions to cations, so they compare only between sites with like neighbours, and to about 0.03 electron. In our tests such counts followed large changes of a gradient, but not always those of about 10%.", "Where the asymmetry is near 1, Vzz's sign and axis say little.", "The remaining notes are on the crystal's structure and ground state.", "Its volume ends 7% smaller than in the measured structure from which it began. The calculation leaves out thermal and zero-point expansion."]}, "run_times": {"this_property": ["r²SCAN+rVV10 single point with electric field gradients (74 atoms, 60 k-points): 40 s on 16 vCPUs (Intel Xeon).", "r²SCAN+rVV10 single point (74 atoms, 60 k-points): 65 s on 16 vCPUs (Intel Xeon).", "Together these used 28 vCPU-minutes."]}}